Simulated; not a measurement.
{"formula": "HgCo(SeCN)4", "space_group": "I-4", "property": "effective masses", "method": {"name": "r²SCAN without spin–orbit coupling or phonons, as the bare bands' conductivity masses, averaged over each edge's carriers at 300 K", "program": "The DFT code and BoltzTraP2 26.3.1"}, "notes": ["A carrier's mass is the harmonic mean over directions.", "The distance to the next band is the least at one k-point, among the states within 0.1 eV of the edge.", "A density-of-states mass is that of one band with both spins which would hold as many carriers.", "The moments are held in their order, which a real crystal may have lost at 300 K. Another order, even of nearly the same energy, can halve or double a heavy mass.", "Coordinates of k are in the reciprocal axes of the conventional cell.", "The remaining notes are on the crystal's structure and ground state.", "r²SCAN can choose the wrong magnetic order, or give one to a crystal that really has none."], "caution": "Some of these results are doubtful; see the notes after them.", "structure": {"cell": {"a": 11.268, "c": 4.876}, "sites": [["Hg", "2a", 0, 0, 0], ["Co", "2c", 0, 0.5, 0.25], ["C", "8g", 0.0693, 0.2851, 0.8924], ["N", "8g", 0.0419, 0.3668, 0.0243], ["Se", "8g", 0.1147, 0.1614, 0.6863]], "relaxed_in": "r²SCAN", "starting_structure": "a calculated one from the Materials Project"}, "values": {"electron_mass_mₑ": 7.0, "electron_masses_by_direction_mₑ": {"in the ab plane": 6.7, "along c": 7.7}, "electron_density_of_states_mass_mₑ": 6.5, "effective_density_of_conduction_states_at_300_K_per_cm3": 4.2e+20, "conduction_bottom_at": "zone-boundary point k = (1, 0, 0)", "distance_to_the_next_conduction_band_of_its_spin_eV": 0.02, "distance_to_the_conduction_bottom_of_the_other_spin_eV": 0.55, "hole_mass_mₑ": 4.6, "hole_masses_by_direction_mₑ": {"in the ab plane": 5.5, "along c": 3.4}, "hole_density_of_states_mass_mₑ": 5.7, "effective_density_of_valence_states_at_300_K_per_cm3": 3.4e+20, "valence_top_at": "near k = (1, 0, 0.4)", "distance_to_the_next_valence_band_of_its_spin_eV": 0.0, "distance_to_the_valence_top_of_the_other_spin_eV": 0.22}, "ground_state": {"method": "r²SCAN", "program": "dft", "energy_above_hull_meV_per_atom": 357, "magnetic_order": "ferromagnetic", "kind_of_order_is_decided_in_this_method": false}, "notes_on_the_results": {"notes": ["HSE06 puts the conduction bottom at zone-boundary point k = (0.5, 0.5, 0), so the electrons' masses may differ from these.", "HSE06 puts the valence top at zone-boundary point k = (0.5, 0, 0.5), so the holes' masses may differ from these.", "The gap of these bands, 1.82 eV, is well under HSE06's, 3.14, but HSE06 can overstate the gaps of such compounds, so either may be the nearer.", "The remaining notes are on the crystal's structure and ground state.", "The magnetic order is undecided, since the lowest states are too close to rank with confidence.", "The gap depends on the order: in r²SCAN and on the same k-points, another state, with opposed spins and no net moment, has a gap that is 0.08 eV wider.", "Without a U, the gap in r²SCAN of a compound with moments on an open d shell can be several times too narrow."], "on_the_method": {"known_error": "We have no test on magnets or on bands as narrow as its electrons' and holes', whose masses depend strongly on the functional, and whose real carriers often hop as small polarons."}}, "run_times": {"this_property": ["r²SCAN single point with band energies, 6 runs (14 atoms, 160 k-points, spin-polarised): from 19 s (bands at 28 k-points) to 73 s (bands at 320 k-points) on 16 vCPUs (AMD EPYC), summing to 4.6 min.", "BoltzTraP2, band interpolation and Boltzmann transport (14 atoms, 9 bands, 440 irreducible k-points): 5 s on 4 vCPUs (AMD EPYC).", "Together these used 74 vCPU-minutes."]}}